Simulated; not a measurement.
{"formula": "Cs4PbSn3Cl12", "space_group": "Im-3m", "property": "refractive index and optical absorption", "method": {"name": "r²SCAN with spin–orbit coupling, by independent particles, with the shift that would give HSE06's gap without the coupling, and without excitons, local fields or phonons", "program": "dft", "known_error": "In our tests it missed 15 measured gaps of compounds of Tl, Pb or Bi by 0.4 eV on average, mostly too low, and eight refractive indices were 4% too high."}, "notes": ["Each transition is smeared by 0.1 eV, which limits how well an onset is placed.", "If this is a halide perovskite, its gap with the coupling is far too narrow: in our tests by 0.5 eV with germanium, and in static cubic cells by 1.1 to 2.1 with tin and 1.5 with lead.", "The remaining notes are on the crystal's structure and ground state.", "Without spin–orbit coupling, the gap in r²SCAN+rVV10 of a compound of Pb, Bi or Po can be far wider than the real one, as it is in PbTe and Bi₂Te₃.", "With spin–orbit coupling a gap in r²SCAN+rVV10 is usually too narrow, so it needn't be nearer the real one than the gap without."], "caution": "Some of these results are doubtful; see the notes after them.", "structure": {"cell": {"a": 11.097}, "sites": [["Cs", "8c", 0.25, 0.25, 0.25], ["Pb", "2a", 0, 0, 0], ["Sn", "6b", 0, 0.5, 0.5], ["Cl", "12d", 0.25, 0, 0.5], ["Cl", "12e", 0.2529, 0, 0]], "relaxed_in": "r²SCAN+rVV10", "starting_structure": "a calculated one from the Alexandria database"}, "values": {"refractive_index_at_long_wavelengths": 2.2, "electronic_permittivity": 4.85, "refractive_index_at_589_nm": 2.31, "abbe_number": null, "onset_of_direct_absorption_at_1_per_μm_eV": 0.96, "onset_above_band_gap_eV": 0.12, "onset_of_direct_absorption_at_10_per_μm_eV": 2.26, "direct_absorption_at_589_nm_per_μm": 6.3, "efficiency_of_an_ideal_solar_cell_0.5_μm_thick_by_direct_absorption_percent": 23.6}, "ground_state": {"method": "r²SCAN+rVV10", "program": "dft", "energy_above_hull_meV_per_atom": 28, "magnetic_order": "none"}, "notes_on_the_results": {"notes": ["Every transition is moved up by 0.32 eV, which without the coupling would make the least direct gap 1.48 eV, as in HSE06. The coupling narrows r²SCAN's least direct gap by 0.64 eV, to 0.52 eV, which the shift makes 0.84 eV. It narrows r²SCAN's band gap by 0.64 eV, and the same change turns the 1.48 eV in HSE06 into 0.84 eV. The calculated cell is nearly 4 copies of a smaller one, whose bands it folds together, so the least direct gap here may be an indirect gap of that smaller cell.", "The absorption at 589 nm is rough: near that height above the edge, a sum on this k-mesh without the coupling is up to 20% off the converged absorption. The absorption that is given below without the coupling is the converged one.", "Up to 8 eV, the mean ε₂, smoothed by 0.1 eV, has peaks of 3.7 at 3.3 eV and 2.4 at 6.3 eV.", "Light of 589 nm lies above the direct gap, so the index there is the real part of a complex one, which we haven't tested and which can change fast with the wavelength. The index doesn't rise from 656 nm to 486, where it is 2.44 and 2.40, so it has no Abbe number.", "Sunlight (AM1.5G) offers 52.5 mA/cm² above the band gap of 0.84 eV, of which a film 500 nm thick on a mirror, with no reflection at its front, absorbs 46.4. With only the radiative loss of a perfect absorber with that gap, a film's efficiency would be 23.6%.", "Without the coupling, by the same functional and shift, absorption would reach 1 per μm at 1.50 eV, which is 0.02 eV above its band gap of 1.48 eV; at 589 nm the absorption would be 6.3 per μm and the index 2.32; a film's efficiency would be 30.8%."]}, "run_times": {"this_property": ["r²SCAN single point, 2 runs (20 atoms): 16 s (3×3×3 k-mesh) and 17 s (4×4×4 k-mesh) on 4 vCPUs (Intel Xeon).", "r²SCAN single point with band energies (20 atoms, 3×3×3 k-mesh, bands at 22 k-points): 5 s on 16 vCPUs (AMD EPYC).", "r²SCAN single point with band energies (20 atoms, 3×3×3 k-mesh, bands at 11 k-points): 25 s on 4 vCPUs (Intel Xeon).", "HSE06 single point with band energies (20 atoms, 3×3×3 k-mesh, bands at 1 k-point): 64 s on 16 vCPUs (Intel Xeon).", "r²SCAN+SOC single point with band energies (20 atoms, 3×3×3 k-mesh, with a search for the band edges over many further k-points): 9 s on 16 vCPUs (AMD EPYC).", "r²SCAN+SOC ground state and band symmetries (20 atoms, 4×4×4 k-mesh): 79 s on 16 vCPUs (AMD EPYC).", "r²SCAN+SOC single point with independent-particle optics (20 atoms, 4×4×4 k-mesh, 16×16×16 k-mesh for the optics, 410 bands): 19 min on 16 vCPUs (Intel Xeon).", "r²SCAN single point with independent-particle optics (20 atoms, 4×4×4 k-mesh, 16×16×16 k-mesh for the optics, 205 bands): 3.3 min on 16 vCPUs (Intel Xeon).", "r²SCAN single point with independent-particle optics (20 atoms, 3×3×3 k-mesh, 205 bands, k·p interpolation between the k-points): 98 s on 4 vCPUs (Intel Xeon).", "Together these used 6.8 vCPU-hours."]}}